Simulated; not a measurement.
{"formula": "SrAgSF", "space_group": "P4/nmm", "property": "point defect", "of": {"defect": "S vacancy"}, "method": {"name": "HSE06 supercell at one k-point, with the atoms held where r²SCAN left them after a search in PBEsol, and corrected for its size", "program": "VASP 6.6.1, with our DFT code for the band gap and the permittivities, and pydefect 0.10.1 for the correction", "known_error": "Seven anion vacancies' levels were 0.5 eV from measured ones on average."}, "notes": ["Charges from +2 to 0 were calculated, in a supercell of 64 atoms whose images lie 11.5 Å apart. There, at one mean-value k-point, away from Γ, VASP relaxed six defect structures with PBEsol, and then, with r²SCAN, the best at each charge that the defect held. A relaxation stops, often at its first step in the second functional, once it is predicted to gain under 4 meV more in the first or 8 meV in the second, and that gain is counted. One that runs out of steps may have up to 50 meV left. The size correction (after Kumagai and Oba) uses a static permittivity of 11 to 26 by axis.", "The remaining notes are on the crystal's structure and ground state.", "r²SCAN puts Cu's and Ag's filled d levels too high, so such a compound's gap is typically 0.6 to 1.1 eV too narrow, and can close."], "caution": "Some of these results are doubtful; see the notes after them.", "values": {"host_band_gap_eV": 2.32, "stable_charges": [2, 1, 0], "further_charges_may_be_stable": true, "transition_levels": [{"charges": "+2/+1", "above_valence_band_eV": 0.95, "below_conduction_band_eV": 1.37}, {"charges": "+1/0", "above_valence_band_eV": 0.98, "below_conduction_band_eV": 1.34}]}, "structure": {"origin_choice": 2, "cell": {"a": 4.066, "c": 9.117}, "sites": [["Ag", "2a", 0.75, 0.25, 0], ["Sr", "2c", 0.25, 0.25, 0.345], ["S", "2c", 0.25, 0.25, 0.8067], ["F", "2b", 0.75, 0.25, 0.5]], "relaxed_in": "r²SCAN", "starting_structure": "a calculated one from the Materials Project"}, "ground_state": {"method": "r²SCAN", "program": "our DFT code", "energy_above_hull_meV_per_atom": 0, "magnetic_order": "none"}, "notes_on_the_results": {"notes": ["The perfect crystal gains by a distortion that a defect or a carrier set off in another calculation, so it is probably unstable at 0 K, and these numbers are for the undistorted form.", "VASP then ran HSE06 on three of the defect's structures and on the perfect cell, with the atoms held. Those are the states that were stable in r²SCAN or might become so, and the hybrid hasn't tested any other charge. The valence-band top is the perfect cell's highest level, moved by r²SCAN's step from its k-point to the true top, and the gap of 2.3 eV is HSE06's by our DFT code.", "As the Fermi level rises through the gap, the defect's charge goes from +2 to +1, then 0. (+2/+1) lies 0.95 eV above the valence-band top and 1.37 eV below the conduction-band bottom. (+1/0) lies 0.98 eV above the valence-band top and 1.34 eV below the conduction-band bottom. No negative state was found to be stable in the gap.", "Counting from the valence-band top, the study from r²SCAN's energies, in the same gap, has (+2/+1) at 0.92 eV; (+1/0) at 0.92 eV.", "At a charge of +2, its 4 nearest Ag (at first 2.69 Å away) move about 0.15 Å outwards, and its 4 nearest Sr (at first 3.19 Å away) move about 0.1 Å outwards. At a charge of +1, with one unpaired electron, its 4 nearest Ag (at first 2.69 Å away) move about 0.05 Å inwards, and its 4 nearest Sr (at first 3.19 Å away) move about 0.1 Å outwards. At a charge of 0, its 4 nearest Ag (at first 2.69 Å away) move about 0.25 Å inwards, and its 4 nearest Sr (at first 3.19 Å away) move about 0.05 Å outwards.", "No run was made at a negative charge, since the search stops where PBEsol shows no level of the defect's own for more electrons, so such a state isn't ruled out.", "The charge +1 is stable by only 0.02 eV, which is within this method's error, so it may not be stable at all.", "Another form of this crystal is 3 meV per atom lower, so this one may be unstable to a distortion that this supercell can't hold."]}, "run_times": {"this_property": ["Our DFT code, r²SCAN single point (8 atoms, 64 k-points): 5 s on 4 vCPUs (AMD EPYC).", "Our DFT code, HSE06 single point (8 atoms, 64 k-points): 16 s on 16 vCPUs (AMD EPYC).", "Our DFT code, r²SCAN single point with band energies (8 atoms, 128 k-points, bands at 4 k-points): 7 s on 4 vCPUs (AMD EPYC).", "Our DFT code, r²SCAN DFPT Γ-point phonons, permittivity and Born charges with their ground state (8 atoms, 100 k-points, further k-points of its own for the field's response): 27 s on 16 vCPUs (AMD EPYC).", "Our DFT code, r²SCAN DFPT Γ-point phonons with their ground state (8 atoms, 384 k-points): 41 s on 16 vCPUs (AMD EPYC).", "pydefect, finite-size charge corrections, 8 runs: 2 s each on 4 vCPUs, summing to 16 s.", "Its runs, timed or not, include those on the perfect crystal, and the semilocal search for the defect's structures."]}}